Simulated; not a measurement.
{"formula": "Mn2Co2IrPtGa2", "space_group": "P-4m2", "property": "relaxed structure and formation energy", "method": {"name": "r²SCAN", "program": "dft", "known_error": "On magnetic metals in our tests, it missed measured formation enthalpies by 0.08 eV per atom and volumes by 2% on average. Its competing phases and elements may have used any of our builds. Put on one zero, their energies agreed within 0.13 meV per atom in nine of ten, but about one magnetic run in fifty ended in another state."}, "notes": ["A learned potential took the relaxation's first steps, and DFT finished it. No distortion of lower symmetry was looked for, except any that an order of spins or orbitals brings, so the crystal may be unstable against one.", "The values with spin–orbit coupling rest on a further run, with no atom moved and the spins started along c. All the others leave it out.", "The hull is built from a list of measured and predicted phases of these elements, in the same method. Most of those were relaxed by a learned potential and then loosely by DFT, which in a few left the potential's cell as it was.", "In our tests the cohesive energies of 22 transition metals missed by 0.4 eV per atom on average, and a compound carries its elements' errors in proportion.", "The states at the Fermi level are averaged over about 0.1 eV.", "A label such as Co1 counts that element's sites, in the structure's order.", "Our list of phases has no other structure of this formula, so none was compared.", "r²SCAN puts the magnetic metals Cr, Fe and Co too low in energy beside many of their compounds, so one that has been made can seem unstable, most of all where that element is among its competing phases. In our tests, the formation energies of CoSb, Co₂P, Zr₂Co, HfCo₂, FeGe, FeSi and Cr₃Si lay about 0.1 to 0.2 eV per atom above measured ones, but those of Pt's alloys with Cr or Fe (CrPt₃, FePt, FePt₃ and Fe₃Pt) lay about as far below.", "r²SCAN can give a metal moments that are too large, or that the real one lacks, and can choose the wrong order."], "structure": {"cell": {"a": 4.207, "c": 5.925}, "sites": [["Mn", "2g", 0, 0.5, 0.2464], ["Co", "1a", 0, 0, 0], ["Co", "1c", 0.5, 0.5, 0.5], ["Ir", "1b", 0.5, 0.5, 0], ["Pt", "1d", 0, 0, 0.5], ["Ga", "2g", 0, 0.5, 0.7534]], "relaxed_in": "r²SCAN", "before_relaxation": {"source": "a calculated one from the Open Quantum Materials Database", "space_group": "P-4m2", "cell": {"a": 4.217, "c": 5.951}, "sites": [["Mn", "2g", 0, 0.5, 0.2453], ["Co", "1a", 0, 0, 0], ["Co", "1c", 0.5, 0.5, 0.5], ["Ir", "1b", 0.5, 0.5, 0], ["Pt", "1d", 0, 0, 0.5], ["Ga", "2g", 0, 0.5, 0.7527]]}}, "values": {"formation_energy_eV_per_atom": -0.463, "energy_above_hull_meV_per_atom": 0, "cohesive_energy_eV_per_atom": 4.76, "band_gap_eV": 0.0, "states_at_fermi_level_per_eV_per_atom": 0.33, "unenhanced_sommerfeld_coefficient_mJ_per_K2_per_mol_of_atoms": 0.78, "density_g_per_cm3": 11.95, "volume_Å3_per_atom": 13.11, "magnetic_order": "ferromagnetic", "kind_of_order_is_decided_in_this_method": true, "net_moment_μB_per_formula_unit": 9.53, "formation_energy_with_spin_orbit_eV_per_atom": -0.455, "band_gap_with_spin_orbit_eV": 0.0, "states_at_fermi_level_with_spin_orbit_per_eV_per_atom": 0.34, "dimensions_of_bonding": 3, "is_polar": false, "nearest_neighbours_Å": {"Co–Ga": 2.56, "Mn–Co": 2.56, "Mn–Ir": 2.56, "Pt–Ga": 2.58}, "neighbours": {"Mn": "4 Co (2 at 2.56 and 2 at 2.59 Å), 2 Ir at 2.56 Å, 2 Pt at 2.59 Å and 6 Ga (1 at 2.92, 4 at 2.97 and 1 at 3.00 Å)", "Co1": "4 Mn at 2.56 Å, 4 Ga at 2.56 Å, 2 Pt at 2.96 Å and 4 Ir at 2.97 Å", "Co2": "4 Ga at 2.58 Å, 4 Mn at 2.59 Å, 2 Ir at 2.96 Å and 4 Pt at 2.97 Å", "Ir": "4 Mn at 2.56 Å, 4 Ga at 2.56 Å and 6 Co (2 at 2.96 and 4 at 2.97 Å)", "Pt": "4 Ga at 2.58 Å, 4 Mn at 2.59 Å and 6 Co (2 at 2.96 and 4 at 2.97 Å)", "Ga": "4 Co (2 at 2.56 and 2 at 2.58 Å), 2 Ir at 2.56 Å, 2 Pt at 2.58 Å and 6 Mn (1 at 2.92, 4 at 2.97 and 1 at 3.00 Å)"}, "lowest_mixture_of_other_formulas": [{"formula": "MnCoIrGa", "space_group": "F-43m", "share_of_atoms": 0.5, "formation_energy_eV_per_atom": -0.406, "structure_is_from": "OQMD"}, {"formula": "MnCo4Ga", "space_group": "P3m1", "share_of_atoms": 0.188, "formation_energy_eV_per_atom": -0.163, "structure_is_from": "our own calculations"}, {"formula": "MnPt", "space_group": "P4/mmm", "share_of_atoms": 0.125, "formation_energy_eV_per_atom": -0.76, "structure_is_from": "the Materials Project"}, {"formula": "PtGa2", "space_group": "Fm-3m", "share_of_atoms": 0.094, "formation_energy_eV_per_atom": -0.63, "structure_is_from": "the Materials Project"}, {"formula": "MnPtGa", "space_group": "P6_3/mmc", "share_of_atoms": 0.094, "formation_energy_eV_per_atom": -0.656, "structure_is_from": "the Materials Project"}], "energy_above_that_mixture_meV_per_atom": -14}, "notes_on_the_results": {"notes": ["The formation energy is relative to antiferromagnetic δ-Mn (lower in r²SCAN than its usual form), ferromagnetic fcc Co (lower in r²SCAN than its usual form), fcc Ir, fcc Pt and α-Ga."]}, "run_times": {"relaxation_and_ground_state": ["The learned potential PET-OMat, first guess at the structure, which DFT may not use (8 atoms): 11 s on 4 vCPUs (AMD EPYC).", "r²SCAN single point, 9 runs (8 atoms, spin-polarised): from 12 s (96 k-points) to 40 s (810 k-points) on 4 vCPUs (AMD EPYC), summing to 3.6 min.", "r²SCAN single point, 10 runs (16 atoms, spin-polarised): from 22 s (200 k-points, light settings) to 42 s (420 k-points) on 16 vCPUs (AMD EPYC), summing to 5.1 min.", "r²SCAN relaxation, 4 runs (spin-polarised): from 16 s (8 atoms, 392 k-points, 5 steps) to 73 s (16 atoms, 200 k-points, 6 steps) on 16 vCPUs (AMD EPYC), summing to 2.6 min.", "r²SCAN single point with band energies (8 atoms, 810 k-points, bands at 207 k-points, spin-polarised): 23 s on 16 vCPUs (AMD EPYC).", "r²SCAN single point with density of states (8 atoms, 245 k-points, 1,960-point k-mesh for the density of states, spin-polarised): 20 s on 16 vCPUs (AMD EPYC).", "r²SCAN+SOC single point with density of states (8 atoms, 245 k-points, 1,960-point k-mesh for the density of states): 39 s on 16 vCPUs (AMD EPYC).", "Together these used 2.7 vCPU-hours."]}}